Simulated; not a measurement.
{"formula": "Cu6AlSn", "space_group": "Pmm2", "property": "Mössbauer parameters", "of": {"nucleus": "119Sn"}, "method": {"name": "r²SCAN", "program": "dft", "known_error": "In our tests its isomer shifts missed 27 measured ones by 0.12 mm/s on average, and its splittings were typically a quarter off, and too large for tin(II)."}, "notes": ["The parameters are for atoms at rest. Velocities are for the γ ray of 23.87 keV. The splitting has the sign of eQVzz, for the excited level's tabulated quadrupole moment Q of −132 mb (Stone, IAEA, INDC(NDS)-0833, 2021).", "The isomer shift is against CaSnO₃ or SnO₂, from the density at the nucleus by a straight line that is fitted to the measured shifts of 27 sites. How well it ranks similar crystals hasn't been tested.", "Spin–orbit coupling is left out, which can move the gradients at and beside Sn. In our tests it moved some heavy elements' by next to nothing, and Bi's in Bi₂Se₃ by over half.", "The remaining notes are on the crystal's structure and ground state.", "r²SCAN puts grey tin, the reference for Sn, about 0.1 eV per atom too far below white tin, the metal (against the real difference in Mehl et al., arXiv:2010.07168). So a metal's formation energy can be about 0.1 eV too high for each Sn atom, as our fit to measured intermetallics also finds, with a wide scatter. That changes its energy above the hull only where elemental Sn is a competing phase."], "values": {"sites": {"Sn": {"isomer_shift_mm_per_s": 1.52, "quadrupole_splitting_mm_per_s": 0.15, "Vzz_1e21_V_per_m2": -1.71, "asymmetry": 0.63, "Vzz_axis": "along a"}}}, "structure": {"cell": {"a": 4.238, "b": 5.376, "c": 4.583}, "sites": [["Cu", "1a", 0, 0, 0], ["Cu", "1d", 0.5, 0.5, 0.3604], ["Cu", "2g", 0, 0.2646, 0.5353], ["Cu", "2h", 0.5, 0.2644, 0.8613], ["Al", "1b", 0, 0.5, 1.0284], ["Sn", "1c", 0.5, 0, 0.3632]], "relaxed_in": "r²SCAN", "starting_structure": "a guess, made by putting other elements into a known structure and scaling its cell"}, "ground_state": {"method": "r²SCAN", "program": "dft", "energy_above_hull_meV_per_atom": 35, "magnetic_order": "none"}, "notes_on_the_results": {"notes": ["At Sn, a coarser mesh of k-points changes the quadrupole splitting by 0.01 mm/s.", "By Löwdin's projections, Sn's valence shell holds 1.51 s and 3.41 p electrons, of which the p orbital along the axis of Vzz holds 1.16 electrons, and the two across it 1.12 each on average. These counts move charge from anions to cations, so they compare only between sites with like neighbours, and to about 0.03 electron. In our tests an imbalance of under 0.2 electron followed the gradient poorly. In a few test crystals an s electron was worth about +3.6 mm/s of shift, and a p electron −0.4."]}, "run_times": {"this_property": ["r²SCAN single point with electric field gradients, 2 runs (8 atoms): 25 s (1,760 k-points) and 43 s (3,640 k-points) on 16 vCPUs (AMD EPYC).", "r²SCAN single point (8 atoms, 864 k-points): 76 s on 4 vCPUs (AMD EPYC).", "Together these used 23 vCPU-minutes."]}}